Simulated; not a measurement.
{"formula": "K2Tl2IrO6", "space_group": "C2/m", "property": "a calculation that gave no result", "of": {"calculation": "magnetocrystalline anisotropy", "settings": {"functional": "r2SCAN", "self-consistent": false}}, "method": {"name": "magnetocrystalline anisotropy, for the crystal as relaxed in r²SCAN", "program": "dft"}, "notes": ["The remaining notes are on the crystal's structure and ground state.", "Without a U, r²SCAN can turn an insulating oxide or halide with moments into a metal.", "The magnetic orders were compared without spin–orbit coupling, which is strong on Ir, and can change which is lowest.", "r²SCAN can give a metal moments that are too large, or that the real one lacks, and can choose the wrong order."], "caution": "The crystal's structure or ground state is in some doubt; see the notes after the results.", "structure": {"cell": {"a": 5.912, "b": 9.949, "c": 6.386, "beta": 108.29}, "sites": [["K", "4g", 0, 0.1721, 0], ["Tl", "4h", 0, 0.3363, 0.5], ["Ir", "2c", 0, 0, 0.5], ["O", "4i", 0.2209, 0, 0.3226], ["O", "8j", 0.2021, 0.1446, 0.6777]], "relaxed_in": "r²SCAN", "starting_structure": "a calculated one from the Alexandria database"}, "ground_state": {"method": "r²SCAN", "program": "dft", "energy_above_hull_meV_per_atom": 0, "magnetic_order": "ferromagnetic", "kind_of_order_is_decided_in_this_method": false}, "notes_on_the_results": {"notes": ["The anisotropy is not settled, since the spins' response to spin–orbit coupling could not be solved.", "The remaining notes are on the crystal's structure and ground state.", "The magnetic order is undecided, since the lowest states are too close to rank with confidence.", "The ground state's Fermi level lies about 0.4 eV below a gap of about 0.3 eV, with 1 hole between them for every 11 atoms."]}, "run_times": {"this_calculation": ["r²SCAN single point with force-theorem magnetic anisotropy, stopped by an error (11 atoms, 245 k-points, spin-polarised): 25 s on 16 vCPUs (AMD EPYC)."]}}